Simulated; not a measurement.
{"formula": "BaAgMgF6", "space_group": "C2/m", "property": "relaxed structure and formation energy", "method": {"name": "r²SCAN", "program": "dft", "known_error": "On oxides and halides in our tests, it missed measured formation enthalpies by 0.07 eV per atom and volumes by 1% on average. Its competing phases and elements may have used any of our builds. Put on one zero, their energies agreed within 0.13 meV per atom in nine of ten, but about one magnetic run in fifty ended in another state."}, "notes": ["A learned potential took the relaxation's first steps, and DFT finished it. No distortion of lower symmetry was looked for, except any that an order of spins or orbitals brings, so the crystal may be unstable against one.", "The hull is built from a list of measured and predicted phases of these elements, in the same method. Most of those were relaxed by a learned potential and then loosely by DFT, which in a few left the potential's cell as it was.", "In our tests the cohesive energies of 22 transition metals missed by 0.4 eV per atom on average, and a compound carries its elements' errors in proportion.", "A label such as Mg1 counts that element's sites, in the structure's order.", "The formation energy is relative to fcc Ag, bcc Ba, hcp Mg and F₂ molecules.", "Our list of phases has no other structure of this formula, so none was compared.", "r²SCAN can choose the wrong magnetic order, or give one to a crystal that really has none."], "caution": "Some of these results are doubtful; see the notes after them.", "values": {"formation_energy_eV_per_atom": -3.08, "energy_above_hull_meV_per_atom": 45, "cohesive_energy_eV_per_atom": 4.4, "band_gap_eV": 1.25, "gap_is_direct": false, "least_direct_gap_eV": 1.34, "density_g_per_cm3": 4.77, "volume_Å3_per_atom": 14.83, "magnetic_order": "antiferromagnetic", "kind_of_order_is_decided_in_this_method": true, "net_moment_μB_per_formula_unit": 0.0, "dimensions_of_bonding": 3, "is_polar": false, "nearest_neighbours_Å": {"Mg–F": 1.94, "Ag–F": 2.1, "Ba–F": 2.55}, "neighbours": {"Ag": "6 F (2 at 2.10, 2 at 2.16 and 2 at 2.62 Å) [2 more F at 2.99 Å]", "Ba": "7 F at 2.55 to 2.93 Å [2 more F at 3.46 Å]", "Mg1 and Mg2": "6 F at 1.94 to 2.00 Å [MgF₆ octahedron, angles 85 to 95°]", "F1": "2 Mg at 1.94 and 1.99 Å (141° apart) and 2 Ag at 2.62 Å", "F2": "2 Ag at 2.16 Å (111° apart) and 1 Ba at 2.93 Å", "F3": "1 Mg at 2.00 Å, 1 Ag at 2.10 Å and 1 Ba at 2.74 Å", "F4": "1 Mg at 1.96 Å and 2 Ba at 2.55 and 2.64 Å"}, "shortest_distances_of_other_pairs_Å": {"Ag–Mg": 3.39, "Ag–Ag": 3.56, "Ba–Mg": 3.68, "Mg–Mg": 3.7, "Ag–Ba": 3.98}, "lowest_mixture_of_other_formulas": [{"formula": "Ba2Mg3F10", "space_group": "C2/m", "share_of_atoms": 0.556, "formation_energy_eV_per_atom": -3.988, "structure_is_from": "the Materials Project"}, {"formula": "AgF2", "space_group": "Pbca", "share_of_atoms": 0.222, "formation_energy_eV_per_atom": -1.328, "structure_is_from": "the Materials Project"}, {"formula": "BaAgF4", "space_group": "I4/mcm", "share_of_atoms": 0.222, "formation_energy_eV_per_atom": -2.764, "structure_is_from": "OQMD"}], "energy_above_that_mixture_meV_per_atom": 45}, "structure": {"cell": {"a": 11.56, "b": 7.124, "c": 7.409, "beta": 118.92}, "sites": [["Ag", "4e", 0.25, 0.25, 0], ["Ba", "4i", 0.3465, 0, 0.6105], ["Mg", "2a", 0, 0, 0], ["Mg", "2c", 0, 0, 0.5], ["F", "4i", 0.0653, 0, 0.8026], ["F", "4i", 0.3656, 0, 0.1314], ["F", "8j", 0.1333, 0.202, 0.1413], ["F", "8j", 0.1339, 0.1906, 0.5452]], "relaxed_in": "r²SCAN", "before_relaxation": {"source": "a calculated one from the Alexandria database", "space_group": "Imma", "cell": {"a": 7.206, "b": 7.263, "c": 10.533}, "sites": [["Ag", "4c", 0.25, 0.25, 0.25], ["Ba", "4e", 0, 0.25, 0.6795], ["Mg", "4a", 0, 0, 0], ["F", "4e", 0, 0.25, 0.0698], ["F", "4e", 0, 0.25, 0.3574], ["F", "16j", 0.1947, 0.0501, 0.8678]]}}, "notes_on_the_results": {"notes": ["The crystal's relaxation began in space group Imma with 18 atoms in the primitive cell, and didn't keep that symmetry.", "Through its 6 F, Ag shares edges with 2 Ag and 2 Mg, and corners with 4 Ba and 2 Mg. Through its 7 F, Ba shares edges with 2 Ba and 1 Mg, and corners with 4 Ag and 4 Mg. Through its 6 F, Mg1 shares edges with 4 Ag, and corners with 4 Ba and 2 Mg (Mg–F–Mg 141°). Through its 6 F, Mg2 shares edges with 2 Ba, and corners with 4 Ag, 4 Ba and 2 Mg (Mg–F–Mg 141°).", "The band gap is indirect, from the zone-boundary point k = (0, 0, 0.5) to a point near k = (0.9, 0.43, −0.48). The least direct gap lies at a point near k = (0.58, 0.24, 0.27). Here k is in the reciprocal axes of the conventional cell.", "Without a U, the gap in r²SCAN of a compound with moments on an open d shell can be several times too narrow."]}, "run_times": {"relaxation_and_ground_state": ["The learned potential PET-MAD, first guess at the structure, which DFT may not use (18 atoms): 12 s on 4 vCPUs (Intel Xeon).", "r²SCAN single point, 8 runs (18 atoms): from 9 s (48 k-points, light settings) to 21 s (72 k-points, spin-polarised, light settings) on 4 vCPUs (AMD EPYC), summing to 2.1 min.", "r²SCAN single point, 21 runs (spin-polarised): from 6 s (36 atoms, 24 k-points, light settings) to 51 s (36 atoms, 108 k-points) on 16 vCPUs, summing to 6.5 min.", "r²SCAN relaxation, 9 runs (spin-polarised): from 12 s (18 atoms, 144 k-points, 2 steps) to 46 s (36 atoms, 32 k-points, 11 steps) on 16 vCPUs (AMD EPYC), summing to 3.5 min.", "r²SCAN single point with band energies, 3 runs (18 atoms, 144 k-points, spin-polarised): from 31 s (bands at 34 k-points) to 39 s (bands at 140 k-points) on 16 vCPUs (AMD EPYC), summing to 1.8 min.", "Together these used 3.3 vCPU-hours."]}}